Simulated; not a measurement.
{"formula": "Y3ZrAl8", "space_group": "R3m", "property": "plasma frequency and Fermi velocity", "method": {"name": "r²SCAN", "program": "The DFT code and BoltzTraP2 26.3.1", "known_error": "In our tests on 28 metals, its plasma frequencies missed the measured ones by 13% in the median and were mostly too high, most of all in the magnets Fe and FeSn, at 1.7 and 2.6 times the measured."}, "notes": ["BoltzTraP2 interpolated the bands from 290 irreducible k-points. The sums over the Fermi surface are at 300 K, without spin–orbit coupling. The plasma frequency is Drude's, unscreened. All electrons are taken to have one mean free path λ, which isn't calculated. Correlations that make electrons heavier are left out."], "values": {"plasma_frequency_eV": 2.73, "rms_fermi_velocity_1e5_m_per_s": 3.88, "resistivity_times_mean_free_path_1e-16_ohm_m2": 26.8, "lowest_plasma_frequency_eV": 2.22, "highest_plasma_frequency_eV": 2.96, "resistivity_times_mean_free_path_along_best_axis_1e-16_ohm_m2": 23.2, "resistivity_times_mean_free_path_along_worst_axis_1e-16_ohm_m2": 38.9}, "structure": {"cell": {"a": 5.488, "c": 26.902}, "sites": [["Y", "3a", 0, 0, 0], ["Y", "3a", 0, 0, 0.1256], ["Y", "3a", 0, 0, 0.5013], ["Zr", "3a", 0, 0, 0.6258], ["Al", "3a", 0, 0, 0.3129], ["Al", "3a", 0, 0, 0.8132], ["Al", "9b", 0.1664, 0.8336, 0.8981], ["Al", "9b", 0.1675, 0.8325, 0.3948]], "relaxed_in": "r²SCAN", "starting_structure": "a calculated one from the Alexandria database"}, "ground_state": {"method": "r²SCAN", "program": "dft", "energy_above_hull_meV_per_atom": 17, "magnetic_order": "none"}, "notes_on_the_results": {"notes": ["The plasma frequency is 2.96 eV in the ab plane and 2.22 along c, with a root mean square of 2.73. On their own k-mesh, these sums have 0.37 states per eV and atom at the Fermi level.", "The resistivity times λ is 23.2 × 10⁻¹⁶ Ω m² in the ab plane and 38.9 along c, with a harmonic mean of 26.8."]}, "run_times": {"this_property": ["r²SCAN single point with band energies (12 atoms, 196 k-points, bands at 48 k-points): 32 s on 4 vCPUs (Intel Xeon).", "r²SCAN single point with band energies, 4 runs (12 atoms, 196 k-points): from 11 s (bands at 98 k-points) to 23 s (bands at 320 k-points) on 16 vCPUs (AMD EPYC), summing to 75 s.", "BoltzTraP2, band interpolation and Boltzmann transport, 3 runs (12 atoms, 7 bands): from 2 s (48 irreducible k-points) to 3 s (290 irreducible k-points) on 4 vCPUs (AMD EPYC), summing to 7 s.", "Together these used 23 vCPU-minutes."]}}